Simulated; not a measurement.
{"material": "amorphous SiO₂/largely crystalline HfO₂ with an oxide layer of Pa", "family": "dipole layers between amorphous silica and largely crystalline hafnia", "design": {"dopant": "Pa", "codopant": null, "share": 50}, "added_cations_1e14_per_cm2": {"Pa": 7.26}, "method": "Learned potentials made this structure. NEP89 quenched the two films, and PET-MAD relaxed them, and then, with every mass set to 25 u, melted the middle of the stack at 5000 K, held it at 3200 K for 4.5 ps, cooled it to 1400 K in 9 ps and then to 100 K, and relaxed it. r²SCAN at 500 eV (PAW, Γ point, dipole correction) then relaxed it for up to 12 steps, towards 0.12 eV/Å. Atoms tagged 0 stayed where the potentials put them, and those tagged 2 moved as one body. The undoped stacks' and crystalline oxides' values were calculated beforehand in the DFT code, with the same PAW files. A threshold shift is the vacuum step of a blank, which is the same stack with a layer of HfO₂, less this stack's.", "check_against_measurements": "This method missed its check: for six elements, differences between mean shifts were 0.32 V off, where 0.25 was allowed and predicting no change gives 0.44. That supports a large change's direction, and not its size. The other quantities are unchecked. No measured shift was compared for Pa.", "limits": "There is no silicon channel, gate metal or fixed charge, and the layer was put at the interface by hand. The potentials have no explicit long-range electrostatics. PET-MAD's energies favour large dipoles more than r²SCAN's do, so it probably exaggerates differences between layers. The slab's free faces can set its gap. The melt's height is fixed by an assumed volume for each oxide, which the added thickness mostly repeats.", "note": "This is one small glass. Its step scatters from glass to glass by 0.6 to 1.2 V, depending on the layer, so only the mean of many is a prediction. A state's shares are as the DFT code divides it among the atoms, and another division would give other shares.", "zero_of_the_shifts": "The blank only adds HfO₂ to HfO₂, which should shift nothing, yet its vacuum step lies 0.26 ± 0.05 V from that of the stack with no layer, for an unknown cause. So the zero of these shifts is unsure by about that much, and those from the blank were mostly more negative than the measured ones.", "threshold_shift_of_all_cells_V": {"mean": -0.263, "standard_error": 0.056, "cells": 127, "mean_from_the_stack_with_no_layer": 0.001}, "r2SCAN": {"vacuum_step_hafnia_less_silica_eV": 0.429, "slab_gap_eV": 1.611, "highest_filled_state_shares": {"Si": 0.0, "O": 0.96, "Hf": 0.04, "Pa": 0.0}, "lowest_empty_state_shares": {"Si": 0.0, "O": 0.08, "Hf": 0.0, "Pa": 0.92}, "threshold_shift_V": -1.909, "largest_force_left_eV_per_angstrom": 0.092, "dopants": {"Pa": {"effective_coordination_number": 5.59, "oxygen_bond_angstrom": 2.185, "share_of_its_oxygens_on_Si": 0.18, "share_of_its_oxygens_on_Hf": 0.65}}, "Si_O_Si_bridges": 43, "oxygens_on_one_Si": 10, "O_O_bonds": 0}, "structure_from_the_learned_potentials": {"cell_angstrom": [10.5, 10.5, 30.0], "elements": "Si O Si O O O O O O Si O O Si O O O Si O O O Si O O O Si O O O O O Si O Si Si Si Si Si Si O O O O O Si Si O O O Si O O Si O Si Si O O Si O Si O O O O Si O O O O O Si O O Hf O O O O O O O O Hf Hf O Hf O O Hf O O O O O O O O O Hf Hf Hf Hf Hf Hf Hf O Hf O O O O O Hf Hf Hf Hf O O O Hf O O O Hf O O O Hf O O O O O Hf Hf O O O O Hf O Hf O O O Pa O O O O O O O O O Pa O O O Pa Pa O Pa O O Pa Pa O O Pa O O", "tags": "0010100110000100011111110000010100001110001101101101011001100100011011102112212211121121212121122212121112211112112122112222112222121221121212211111111111111111111111111111", "positions_angstrom": [[4.132, 8.754, 6.009], [2.688, 8.373, 5.307], [2.512, 9.734, 11.846], [7.721, 10.191, 6.37], [9.468, 10.378, 15.539], [3.812, 10.216, 6.617], [1.936, 1.716, 6.128], [6.554, 1.835, 10.217], [3.713, 8.801, 12.464], [5.612, 3.394, 6.721], [0.353, 2.418, 8.217], [10.269, 0.332, 6.723], [8.254, 7.881, 8.544], [9.127, 2.578, 10.405], [8.756, 3.938, 7.98], [3.432, 5.638, 8.427], [9.342, 2.672, 8.811], [1.605, 1.964, 10.785], [0.012, 1.604, 12.975], [6.095, 10.059, 13.427], [4.556, 7.966, 11.255], [5.853, 8.942, 11.037], [7.911, 0.313, 11.664], [1.355, 6.473, 10.056], [0.407, 1.832, 6.679], [3.043, 1.366, 8.397], [9.001, 9.326, 8.527], [4.945, 4.82, 6.298], [0.233, 7.231, 5.629], [7.913, 8.312, 12.432], [9.237, 6.753, 6.067], [3.611, 7.789, 9.93], [8.638, 3.799, 6.353], [2.546, 6.866, 9.052], [3.883, 5.871, 6.872], [1.753, 7.31, 6.155], [1.013, 7.07, 11.545], [6.94, 9.567, 12.125], [4.066, 2.588, 10.374], [9.83, 2.774, 5.852], [2.514, 5.866, 5.977], [5.71, 3.415, 8.325], [2.274, 0.465, 12.857], [1.509, 1.888, 12.437], [7.04, 8.724, 6.151], [5.964, 4.303, 10.794], [1.289, 8.698, 11.588], [8.46, 1.379, 8.333], [5.549, 3.041, 9.875], [3.126, 10.435, 10.504], [4.424, 7.41, 6.897], [8.383, 7.002, 11.608], [5.634, 8.903, 5.347], [6.764, 4.34, 12.241], [7.856, 1.867, 11.191], [9.16, 6.843, 7.69], [8.917, 5.226, 5.639], [2.934, 1.466, 9.989], [4.765, 6.521, 11.911], [3.354, 1.25, 6.828], [6.888, 8.104, 7.673], [8.947, 8.873, 17.6], [7.098, 3.296, 6.056], [4.581, 2.198, 6.317], [8.854, 0.055, 7.483], [0.593, 4.434, 19.268], [8.019, 2.022, 15.618], [1.863, 7.658, 7.774], [7.6, 2.934, 12.391], [9.963, 6.807, 11.842], [2.084, 0.548, 16.378], [8.114, 7.74, 5.404], [9.102, 1.637, 24.638], [6.752, 3.391, 20.486], [7.667, 5.166, 20.993], [6.293, 1.634, 24.689], [9.102, 5.139, 24.636], [1.925, 6.216, 12.561], [1.363, 3.385, 22.877], [3.858, 8.635, 24.64], [9.719, 6.362, 17.393], [5.903, 7.534, 14.669], [4.497, 1.862, 17.874], [10.397, 10.384, 24.265], [7.589, 6.974, 18.885], [3.415, 3.467, 20.513], [3.853, 1.642, 24.634], [1.098, 1.844, 16.054], [7.73, 1.636, 23.166], [9.501, 1.256, 17.995], [3.894, 6.884, 22.68], [1.215, 6.896, 15.465], [9.108, 8.637, 24.639], [9.053, 7.502, 15.205], [7.672, 5.134, 15.787], [3.85, 5.139, 24.64], [6.292, 5.135, 24.69], [3.888, 3.392, 22.68], [5.621, 6.271, 19.338], [5.147, 6.886, 24.265], [8.856, 8.461, 19.664], [2.481, 5.137, 23.164], [0.698, 2.752, 18.108], [9.17, 1.073, 19.982], [1.841, 6.902, 20.041], [6.613, 3.386, 22.876], [10.4, 6.886, 24.261], [6.492, 1.576, 17.617], [0.587, 1.758, 19.914], [7.344, 1.461, 21.072], [5.532, 6.448, 17.312], [9.139, 3.384, 22.682], [8.002, 0.287, 16.992], [6.936, 3.466, 16.726], [7.73, 5.136, 23.165], [1.901, 0.089, 19.983], [9.142, 10.384, 22.681], [1.043, 5.136, 24.687], [3.614, 5.537, 14.837], [9.886, 1.747, 14.842], [1.042, 1.635, 24.693], [6.299, 8.637, 24.691], [6.616, 10.385, 22.873], [5.142, 3.386, 24.263], [9.518, 3.724, 17.263], [5.252, 8.139, 20.049], [6.618, 6.887, 22.879], [5.15, 10.384, 24.264], [1.366, 10.386, 22.877], [3.892, 10.382, 22.682], [7.533, 8.808, 21.094], [9.142, 6.887, 22.679], [4.975, 3.453, 16.742], [2.485, 8.637, 23.165], [2.479, 1.636, 23.166], [1.7, 0.286, 17.946], [2.392, 5.16, 21.038], [1.369, 6.888, 22.871], [7.704, 5.653, 12.204], [10.393, 3.384, 24.266], [8.731, 3.078, 19.823], [7.734, 8.636, 23.167], [1.049, 8.634, 24.688], [2.293, 8.695, 20.816], [6.91, 4.359, 18.577], [2.984, 6.153, 16.768], [5.116, 2.32, 19.845], [5.09, 4.712, 20.522], [1.671, 9.819, 15.44], [10.337, 9.83, 20.011], [3.711, 8.188, 16.202], [10.08, 3.765, 14.385], [3.697, 0.766, 16.258], [3.507, 6.212, 18.92], [8.061, 7.269, 10.023], [0.225, 8.494, 16.438], [7.637, 10.267, 19.116], [2.754, 1.592, 21.085], [4.08, 0.042, 19.262], [7.27, 7.219, 16.318], [9.173, 5.147, 19.287], [1.536, 7.607, 18.062], [4.799, 9.256, 14.913], [1.565, 4.575, 16.785], [6.481, 9.441, 16.373], [5.738, 10.046, 20.469], [3.62, 4.94, 12.902], [2.815, 2.857, 18.6], [10.264, 6.989, 20.057], [10.096, 5.21, 15.7], [2.33, 3.152, 13.026], [5.627, 4.296, 13.38]]}, "structure_after_r2SCAN": {"cell_angstrom": [10.5, 10.5, 30.0], "elements": "Si O Si O O O O O O Si O O Si O O O Si O O O Si O O O Si O O O O O Si O Si Si Si Si Si Si O O O O O Si Si O O O Si O O Si O Si Si O O Si O Si O O O O Si O O O O O Si O O Hf O O O O O O O O Hf Hf O Hf O O Hf O O O O O O O O O Hf Hf Hf Hf Hf Hf Hf O Hf O O O O O Hf Hf Hf Hf O O O Hf O O O Hf O O O Hf O O O O O Hf Hf O O O O Hf O Hf O O O Pa O O O O O O O O O Pa O O O Pa Pa O Pa O O Pa Pa O O Pa O O", "tags": "0010100110000100011111110000010100001110001101101101011001100100011011102112212211121121212121122212121112211112112122112222112222121221121212211111111111111111111111111111", "positions_angstrom": [[4.132, 8.754, 6.009], [2.688, 8.373, 5.307], [2.51, 9.808, 11.815], [7.721, 10.191, 6.37], [9.29, 10.94, 15.476], [3.812, 10.216, 6.617], [1.936, 1.716, 6.128], [6.585, 1.864, 10.227], [3.732, 8.895, 12.413], [5.612, 3.394, 6.721], [0.353, 2.418, 8.217], [10.269, 0.332, 6.723], [8.254, 7.881, 8.544], [9.151, 2.623, 10.403], [8.756, 3.938, 7.98], [3.432, 5.638, 8.427], [9.342, 2.672, 8.811], [1.639, 2.054, 10.79], [0.108, 1.92, 13.025], [6.065, 10.366, 13.206], [4.565, 8.03, 11.219], [5.855, 9.002, 10.95], [8.012, 0.326, 11.564], [1.344, 6.521, 10.064], [0.407, 1.832, 6.679], [3.043, 1.366, 8.397], [9.001, 9.326, 8.527], [4.945, 4.82, 6.298], [0.233, 7.231, 5.629], [7.842, 8.367, 12.408], [9.237, 6.753, 6.067], [3.61, 7.811, 9.905], [8.638, 3.799, 6.353], [2.546, 6.866, 9.052], [3.883, 5.871, 6.872], [1.753, 7.31, 6.155], [1.012, 7.148, 11.545], [6.938, 9.661, 12.031], [4.105, 2.597, 10.359], [9.83, 2.774, 5.852], [2.514, 5.866, 5.977], [5.71, 3.415, 8.325], [2.312, 0.554, 12.829], [1.596, 2.022, 12.444], [7.04, 8.724, 6.151], [6.007, 4.324, 10.794], [1.286, 8.774, 11.582], [8.46, 1.379, 8.333], [5.576, 3.064, 9.881], [3.103, 10.479, 10.466], [4.424, 7.41, 6.897], [8.37, 7.064, 11.608], [5.634, 8.903, 5.347], [6.792, 4.381, 12.24], [7.893, 1.899, 11.184], [9.16, 6.843, 7.69], [8.917, 5.226, 5.639], [2.946, 1.521, 9.979], [4.784, 6.589, 11.886], [3.354, 1.25, 6.828], [6.888, 8.104, 7.673], [8.737, 9.496, 17.505], [7.098, 3.296, 6.056], [4.581, 2.198, 6.317], [8.854, 0.055, 7.483], [0.354, 5.144, 19.159], [7.861, 2.592, 15.534], [1.863, 7.658, 7.774], [7.622, 2.962, 12.397], [9.957, 6.925, 11.863], [1.888, 1.116, 16.359], [8.114, 7.74, 5.404], [8.835, 2.297, 24.524], [6.528, 4.047, 20.387], [7.431, 5.85, 20.851], [6.026, 2.295, 24.574], [8.836, 5.8, 24.521], [1.946, 6.322, 12.564], [1.096, 4.046, 22.762], [3.592, 9.296, 24.525], [9.44, 6.995, 17.256], [5.747, 8.1, 14.651], [4.301, 2.531, 17.771], [10.13, 11.044, 24.15], [7.35, 7.639, 18.759], [3.192, 4.12, 20.421], [3.586, 2.302, 24.52], [0.926, 2.449, 16.064], [7.464, 2.297, 23.051], [9.273, 1.92, 17.896], [3.628, 7.545, 22.565], [0.99, 7.495, 15.36], [8.842, 9.298, 24.524], [8.859, 8.123, 15.142], [7.485, 5.78, 15.699], [3.584, 5.8, 24.525], [6.025, 5.795, 24.575], [3.621, 4.053, 22.565], [5.388, 6.945, 19.276], [4.88, 7.546, 24.15], [8.631, 9.143, 19.583], [2.215, 5.797, 23.049], [0.477, 3.462, 18.022], [8.951, 1.748, 19.886], [1.589, 7.507, 19.934], [6.346, 4.047, 22.761], [10.133, 7.546, 24.146], [6.306, 2.204, 17.542], [0.373, 2.413, 19.776], [7.096, 2.109, 20.947], [5.254, 7.133, 17.242], [8.872, 4.045, 22.567], [7.799, 0.909, 16.919], [6.799, 4.066, 16.63], [7.463, 5.797, 23.05], [1.684, 0.719, 19.9], [8.875, 11.045, 22.566], [0.777, 5.797, 24.572], [3.531, 5.944, 14.874], [9.774, 2.308, 14.786], [0.776, 2.295, 24.578], [6.033, 9.298, 24.576], [6.35, 11.045, 22.758], [4.876, 4.047, 24.148], [9.265, 4.391, 17.157], [5.033, 8.827, 19.907], [6.351, 7.548, 22.764], [4.883, 11.045, 24.149], [1.1, 11.047, 22.762], [3.626, 11.043, 22.568], [7.27, 9.467, 20.979], [8.876, 7.548, 22.564], [4.832, 4.07, 16.618], [2.219, 9.298, 23.051], [2.212, 2.297, 23.051], [1.461, 0.673, 17.861], [2.141, 5.792, 20.924], [1.102, 7.548, 22.756], [7.734, 5.692, 12.184], [10.126, 4.045, 24.151], [8.51, 3.748, 19.722], [7.468, 9.297, 23.052], [0.783, 9.295, 24.574], [2.021, 9.313, 20.68], [6.714, 5.016, 18.462], [2.779, 6.817, 16.718], [4.892, 2.994, 19.728], [4.874, 5.367, 20.434], [1.424, 10.462, 15.345], [10.092, 10.496, 19.944], [3.472, 8.786, 15.907], [9.91, 4.277, 14.298], [3.486, 1.377, 16.224], [3.286, 6.782, 18.834], [8.06, 7.277, 10.02], [-0.014, 9.135, 16.268], [7.42, 10.912, 19.024], [2.514, 2.255, 20.972], [3.883, 0.712, 19.182], [7.088, 7.835, 16.334], [8.918, 5.812, 19.195], [1.363, 8.126, 17.902], [4.69, 9.821, 14.747], [1.295, 5.229, 16.653], [6.302, 10.042, 16.225], [5.53, 10.744, 20.394], [3.656, 5.132, 13.066], [2.582, 3.469, 18.476], [10.012, 7.645, 19.923], [9.887, 5.808, 15.587], [2.511, 3.246, 12.992], [5.665, 4.402, 13.397]]}, "run_times": ["melt and quench of 2 cells with the learned potential PET-MAD, 64 runs (172 atoms): 2,159 to 5,336 s each on 4 vCPUs (AMD EPYC, Intel Xeon).", "r²SCAN relaxation, 128 runs (172 atoms): 265 to 5,356 s each on 16 vCPUs (AMD EPYC, Intel Xeon).", "HSE06 single point, 4 runs (172 atoms): 489 to 1,378 s each on 16 vCPUs (AMD EPYC, Intel Xeon)."]}